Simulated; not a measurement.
{"material": "amorphous Si₈₇K₁₃ oxide", "nominal_atomic_percent": {"K": 4.63, "O": 64.35, "Si": 31.02}, "how_its_cells_were_made": "The learned potential PET-MAD-S 1.6 cooled 6 melts of about 100 atoms (starting temperature 4000 to 4500 K) at 89 to 99 K/ps, with its pressure corrected to DFT's, to 45% of their starting temperature, and then to 300 K in a few ps. VASP, in r²SCAN+rVV10 without spin, then relaxed each glass's atoms and volume at 0 K. Springs kept the hot anions from pairing. So fast a quench leaves more disorder than a real glass has, and the composition may really crystallise or unmix.", "cell": "Number 5 of 6. One cell's values scatter about the glass's.", "atoms_in_the_cell": {"K": 4, "O": 64, "Si": 31}, "structure": {"method": "A learned potential's quench, last relaxed in r²SCAN+rVV10 by our DFT code.", "cubic_cell_side_angstrom": 11.572, "positions_angstrom": {"K": [[4.66, 10.96, 3.77], [2.33, 1.58, 10.02], [3.94, 2.44, 6.82], [8.39, 6.41, 0.11]], "O": [[8.48, 5.15, 6.72], [5.44, 8.38, 10.96], [8.31, 8.25, 1.77], [0.09, 2.65, 3.85], [10.3, 4.62, 4.98], [1.38, 4.94, 6.78], [9.14, 8.26, 5.01], [7.78, 1.35, 3.85], [0.14, 7.88, 4.36], [7.12, 1.15, 0.86], [5.85, 11.0, 10.91], [5.22, 1.74, 4.56], [10.42, 4.46, 2.38], [6.03, 4.55, 7.19], [11.54, 11.04, 8.34], [10.74, 4.26, 7.59], [8.84, 0.09, 8.18], [2.32, 7.36, 6.48], [1.0, 5.09, 3.74], [2.01, 9.8, 7.31], [8.53, 3.42, 0.87], [0.95, 0.49, 2.58], [7.83, 2.7, 7.54], [10.66, 2.0, 1.52], [6.47, 3.1, 2.53], [10.19, 0.43, 3.69], [0.99, 4.56, 9.44], [5.74, 7.11, 7.93], [7.15, 3.55, 5.06], [1.53, 5.33, 0.35], [1.73, 10.86, 0.4], [5.66, 9.64, 8.65], [6.48, 10.3, 1.8], [3.68, 3.94, 11.41], [11.11, 9.33, 6.41], [6.82, 8.99, 3.97], [11.22, 6.56, 10.57], [3.51, 10.01, 10.18], [2.41, 7.19, 3.2], [1.43, 8.46, 11.02], [10.82, 4.1, 11.39], [8.38, 10.75, 5.19], [2.44, 9.3, 4.76], [10.39, 0.07, 10.52], [3.95, 6.48, 0.42], [3.51, 9.0, 1.0], [8.35, 10.54, 0.0], [7.07, 8.92, 6.55], [4.44, 8.98, 6.46], [6.2, 3.45, 11.47], [0.26, 8.41, 8.72], [5.38, 5.14, 9.7], [10.35, 8.99, 10.81], [3.28, 5.41, 4.98], [3.21, 4.85, 2.33], [1.43, 2.51, 7.82], [10.77, 10.58, 1.27], [9.43, 1.45, 5.95], [3.73, 5.47, 7.65], [10.61, 6.73, 6.51], [5.66, 7.81, 1.99], [1.18, 9.41, 2.5], [4.63, 2.55, 9.38], [10.3, 1.89, 8.52]], "Si": [[2.5, 5.61, 3.56], [10.63, 8.03, 5.56], [2.84, 8.86, 6.28], [0.44, 9.65, 7.7], [0.74, 10.72, 1.7], [1.51, 8.43, 3.72], [11.24, 4.22, 3.76], [11.23, 1.41, 2.94], [9.93, 10.41, 11.48], [2.54, 9.57, 11.41], [9.02, 1.62, 7.5], [4.66, 7.87, 0.74], [10.08, 5.19, 6.47], [3.11, 5.14, 0.73], [5.74, 8.63, 7.39], [10.3, 0.31, 8.94], [0.76, 3.91, 7.91], [5.14, 9.77, 10.16], [6.97, 8.78, 2.34], [7.86, 9.22, 5.17], [2.69, 5.78, 6.47], [8.92, 0.6, 4.67], [5.25, 5.58, 8.16], [0.03, 8.1, 10.29], [7.04, 2.76, 1.06], [7.39, 3.97, 6.59], [4.98, 3.67, 10.4], [6.96, 11.17, 0.52], [6.53, 2.42, 4.04], [10.11, 3.47, 1.13], [0.38, 5.11, 10.8]]}}, "density": {"method": "The volume that VASP's r²SCAN+rVV10 gave after the learned potential's quench.", "known_error": "It was 4% from the measured density (root mean square) in 45 oxide glasses and dense films.", "g_per_cm3": 2.2}, "thermal_conductivity": {"method": "Calculated by the harmonic theory of Allen and Feldman, in r²SCAN+rVV10 without spin, by our plane-wave PAW DFT code. That relaxed the cell's atoms again at its volume, to 0.003 eV/Å, and found its force constants by perturbation theory, at 500 eV and Γ. They were interpolated to 4×4×4 wavevectors, with the long-ranged forces of the Born charges. A mode's diffusivity sums its couplings to the others by the heat flux, and we gave that sum's delta function a Gaussian's standard deviation of 1.4 meV, which is four spacings of the lower half of the modes. The modes have Bose–Einstein statistics, and the structure is frozen at every temperature. Anharmonicity, the long free paths of sound waves, any electrons' heat and a film's interfaces are left out.", "known_error": "It usually reads low, and it failed its check on films. For about 55 bulk oxide glasses at room temperature, it gave a median 0.8 of the measured value, and 0.65 to 1.1 for eight in ten. About a quarter of those were measured as diffusivities, which we multiplied by our own heat capacities. For 19 oxide and nitride films the median was 0.8 too, but that range was 0.5 to 1.6, and it predicted the changes between one laboratory's films no better than assuming none. In–Zn and In–Ga–Zn oxides read 0.45 to 0.75, and no oxide of Hf or Zr could be checked. Other temperatures are nearly unchecked, and the cold values can be much lower still, as Si₃N₄'s was at 100 K.", "at_300_k_w_per_m_k": 0.884, "along_x_y_and_z_at_300_k_w_per_m_k": [0.881, 0.782, 0.989], "by_temperature_w_per_m_k": {"100 K": 0.452, "150 K": 0.622, "200 K": 0.739, "250 K": 0.822, "300 K": 0.884, "400 K": 0.968, "500 K": 1.02, "600 K": 1.05}}, "dielectric_response": {"method": "Perturbation theory in r²SCAN+rVV10 by our DFT code, on a shifted 2×2×2 mesh, with the ions' part from the harmonic modes at Γ. One soft mode can dominate that part in a cell.", "known_error": "These weren't themselves checked against measurements. In 356 oxide cells both constants were a median 2% above those of a method in VASP, whose static constant erred by about 25% against measured oxides. That one was 1.6 to 1.8 times too high for five of nine films with much La or Zr, and only 0.4 to 0.6 of the four highest measured constants, those of Nb₂O₅, SrTa₂O₆, LaLuO₃ and a bismuth borate.", "electronic_dielectric_constant": 2.13, "static_dielectric_constant": 4.63, "mean_born_charges_e": {"K": 1.17, "O": -1.61, "Si": 3.16}}, "run_times": ["r²SCAN+rVV10 relaxation, perturbation theory with a field and Allen–Feldman sums in our DFT code (99 atoms): 492 s on 16 vCPUs (AMD EPYC)."]}